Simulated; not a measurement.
{"formula": "Sm6NiBr10", "space_group": "P-1", "property": "relaxed structure and formation energy", "method": {"name": "r²SCAN+rVV10", "program": "our DFT code"}, "notes": ["A learned potential took the relaxation's first steps, and DFT finished it. No distortion of lower symmetry was looked for, except any that an order of spins or orbitals brings, so the crystal may be unstable against one.", "The hull is built from a list of measured and predicted phases of these elements, in the same method. Most of those were relaxed by a learned potential and then loosely by DFT, which in a few left the potential's cell as it was.", "A label such as Sm1 counts that element's sites, in the structure's order.", "Our list of phases has no other structure of this formula, so none was compared.", "Sm is calculated as trivalent, with its 4f electrons held in the core, so their moment and levels are left out. Its PAW file is pslibrary's, regenerated with an added f projector that was set by agreement with VASP."], "caution": "Some of these results are doubtful; see the notes after them.", "structure": {"cell": {"a": 7.335, "b": 9.15, "c": 9.173, "alpha": 109.26, "beta": 106.62, "gamma": 97.37}, "sites": [["Sm", "2i", 0.0219, 0.9017, 0.6957], ["Sm", "2i", 0.1228, 0.7497, 0.041], ["Sm", "2i", 0.3694, 0.1838, 0.1421], ["Ni", "1a", 0, 0, 0], ["Br", "2i", 0.0896, 0.8206, 0.3683], ["Br", "2i", 0.196, 0.6354, 0.7272], ["Br", "2i", 0.2695, 0.4632, 0.0833], ["Br", "2i", 0.3772, 0.278, 0.4732], ["Br", "2i", 0.4477, 0.0865, 0.8184]], "relaxed_in": "r²SCAN+rVV10", "before_relaxation": {"source": "a guess, made by putting other elements into another crystal's structure, and relaxing or resizing it with learned potentials", "space_group": "P-1", "cell": {"a": 7.322, "b": 9.166, "c": 9.169, "alpha": 108.05, "beta": 105.47, "gamma": 96.97}, "sites": [["Sm", "2i", 0.0278, 0.9058, 0.7025], ["Sm", "2i", 0.1235, 0.7543, 0.0456], ["Sm", "2i", 0.3603, 0.1776, 0.1341], ["Ni", "1a", 0, 0, 0], ["Br", "2i", 0.0886, 0.8251, 0.3699], ["Br", "2i", 0.2115, 0.6487, 0.7412], ["Br", "2i", 0.2568, 0.4583, 0.085], ["Br", "2i", 0.3552, 0.2785, 0.4563], ["Br", "2i", 0.451, 0.0857, 0.8181]]}}, "values": {"formation_energy_eV_per_atom": -1.807, "energy_above_hull_meV_per_atom": 0, "band_gap_eV": 0.37, "gap_is_direct": false, "least_direct_gap_eV": 0.43, "density_g_per_cm3": 5.41, "volume_Å3_per_atom": 31.75, "magnetic_order_without_4f_moments": "none", "dimensions_of_bonding": 3, "is_polar": false, "nearest_neighbours_Å": {"Sm–Ni": 2.66, "Sm–Br": 2.85}, "neighbours": {"Sm1": "1 Ni at 2.70 Å, 5 Br at 2.86 to 3.05 Å and 3 Sm (1 at 3.70 and 2 at 3.79 Å)", "Sm2 and Sm3": "1 Ni at 2.66 to 2.69 Å, 5 Br at 2.85 to 3.08 Å and 4 Sm at 3.70 to 3.91 Å", "Ni": "6 Sm (2 at 2.66, 2 at 2.69 and 2 at 2.70 Å) [octahedron, angles 87 to 93°]", "Br1, Br2 and Br3": "3 Sm at 2.92 to 3.08 Å", "Br4": "2 Sm at 2.85 and 2.86 Å (81° apart)", "Br5": "4 Sm at 3.00 to 3.05 Å"}, "lowest_mixture_of_other_formulas": [{"formula": "Sm2Br5", "space_group": "P2_1/m", "share_of_atoms": 0.412, "formation_energy_eV_per_atom": -2.094, "structure_is_by_analogy": true}, {"formula": "Sm3NiBr3", "space_group": "I4_132", "share_of_atoms": 0.412, "formation_energy_eV_per_atom": -1.424, "structure_is_by_analogy": true}, {"formula": "SmBr2", "space_group": "P6_3/mmc", "share_of_atoms": 0.176, "formation_energy_eV_per_atom": -1.971, "structure_is_by_analogy": true}], "energy_above_that_mixture_meV_per_atom": -11}, "notes_on_the_results": {"notes": ["With a gap as narrow as this crystal's, r²SCAN+rVV10 can put the wrong valley lowest, as it does in Ge.", "Through its 5 Br, Sm1 shares edges with 2 Sm, and corners with 6 Sm (Sm–Br–Sm 80 to 175°). Through its 5 Br, Sm2 shares edges with 2 Sm, and corners with 7 Sm (Sm–Br–Sm 79 to 175°). Through its 5 Br, Sm3 shares edges with 3 Sm, and corners with 5 Sm (Sm–Br–Sm 79 to 172°). That count leaves out Ni.", "The formation energy is relative to rhombohedral Sm, ferromagnetic fcc Ni and solid Br₂.", "Holding 4f in the core leaves false steps in formation energy from one lanthanide to the next. The energy above the hull mostly cancels these steps. A frozen 4f shell overstates the lanthanides' contraction. In our r²SCAN tests against measured cells, insulators' volumes were typically 2% too large with Pr or Nd and 1 to 2% too small with Dy to Tm, against 0.5% too large with Y, La or Lu. Sm's empty 4f level may really lie below the conduction band, and narrow the gap. Sm is really divalent in salts such as its diiodide, but is held trivalent here. So this crystal may really lie above a mixture that holds Sm²⁺.", "No lower state came from starting with parallel or opposed spins.", "The band gap is indirect, from the zone-boundary point k = (0.5, 0, 0) to the zone-boundary point k = (0.5, 0, −0.5). The least direct gap lies at the zone-boundary point k = (0.5, 0, −0.5). Here k is in the reciprocal axes of the conventional cell.", "In r²SCAN+rVV10, a gap as narrow as this crystal's is often half the real one, or less."], "on_the_method": {"known_error": "On compounds with a large volume per atom in our tests, it missed measured formation enthalpies by 0.06 eV per atom and volumes by 1.7% on average. Its competing phases and elements may have used any of our builds. Put on one zero, their energies agreed within 0.13 meV per atom in nine of ten, but about one magnetic run in fifty ended in another state."}}, "run_times": {"relaxation_and_ground_state": ["The learned potential PET-OMat, first guess at the structure, which DFT may not use (17 atoms): 12 s on 4 vCPUs (AMD EPYC).", "Our DFT code, r²SCAN+rVV10 single point, 11 runs: from 10 s (17 atoms, 36 k-points, light settings) to 54 s (34 atoms, 24 k-points, spin-polarised, light settings) on 16 vCPUs (Intel Xeon), summing to 5.2 min.", "Our DFT code, r²SCAN+rVV10 relaxation (17 atoms, 36 k-points, 6 steps): 32 s on 16 vCPUs (Intel Xeon).", "Our DFT code, r²SCAN+rVV10 single point with band energies, 2 runs (17 atoms, 48 k-points): 28 s (bands at 46 k-points) and 29 s (bands at 156 k-points) on 16 vCPUs (Intel Xeon).", "Together these used 1.8 vCPU-hours."]}}